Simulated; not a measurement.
{"formula": "La2AsP", "space_group": "P4/mmm", "property": "relaxed structure and formation energy", "method": {"name": "r²SCAN+rVV10", "program": "dft"}, "notes": ["A learned potential took the relaxation's first steps, and DFT finished it. No distortion of lower symmetry was looked for, except any that an order of spins or orbitals brings, so the crystal may be unstable against one.", "The hull is built from a list of measured and predicted phases of these elements, in the same method. Most of those were relaxed by a learned potential and then loosely by DFT, which in a few left the potential's cell as it was.", "A label such as La1 counts that element's sites, in the structure's order.", "The formation energy is relative to double hcp La, grey As and black P (measured enthalpies usually start from red P or else from white P, which lies higher)."], "caution": "Some of these results are doubtful; see the notes after them.", "structure": {"cell": {"a": 4.323, "c": 6.115}, "sites": [["La", "1a", 0, 0, 0], ["La", "1d", 0.5, 0.5, 0.5], ["As", "1b", 0, 0, 0.5], ["P", "1c", 0.5, 0.5, 0]], "relaxed_in": "r²SCAN+rVV10", "before_relaxation": {"source": "a calculated one from the Alexandria database", "space_group": "P4/mmm", "cell": {"a": 4.33, "c": 6.121}, "sites": [["La", "1a", 0, 0, 0], ["La", "1d", 0.5, 0.5, 0.5], ["As", "1b", 0, 0, 0.5], ["P", "1c", 0.5, 0.5, 0]]}}, "values": {"formation_energy_eV_per_atom": -1.82, "energy_above_hull_meV_per_atom": 7, "cohesive_energy_eV_per_atom": 5.59, "band_gap_eV": 0.0, "states_at_fermi_level_per_eV_per_atom": 0.018, "unenhanced_sommerfeld_coefficient_mJ_per_K2_per_mol_of_atoms": 0.04, "density_g_per_cm3": 5.57, "volume_Å3_per_atom": 28.57, "magnetic_order": "none", "dimensions_of_bonding": 3, "is_polar": false, "nearest_neighbours_Å": {"La–As": 3.06, "La–P": 3.06}, "neighbours": {"La1": "4 P at 3.06 Å and 2 As at 3.06 Å [LaP₄As₂ octahedron]", "La2": "4 As at 3.06 Å and 2 P at 3.06 Å [LaAs₄P₂ octahedron]", "As": "6 La at 3.06 Å", "P": "6 La at 3.06 Å"}, "lowest_mixture_of_other_formulas": [{"formula": "LaAs", "space_group": "Fm-3m", "share_of_atoms": 0.5, "formation_energy_eV_per_atom": -1.834, "structure_is_from": "the Materials Project"}, {"formula": "LaP", "space_group": "Fm-3m", "share_of_atoms": 0.5, "formation_energy_eV_per_atom": -1.819, "structure_is_from": "the Materials Project"}], "energy_above_that_mixture_meV_per_atom": 7}, "notes_on_the_results": {"notes": ["The states at the Fermi level are averaged over about 0.1 eV. The mesh of k-points doesn't resolve so few, so they and the Sommerfeld coefficient are only rough.", "Through its 2 As and 4 P, La1 shares edges with 12 La, and corners with 6 La (La–P/As–La 180°). Through its 4 As and 2 P, La2 shares edges with 12 La, and corners with 6 La (La–As/P–La 180°).", "Another structure of this formula, one from Alexandria in space group R-3m, lies 5 meV per atom below the crystal, which counts as a tie, and has nearly the same volume.", "No lower state came from starting with parallel spins.", "Any gap is under 0.05 eV, as the valence and conduction bands touch or nearly do. They are at most 0.03 eV apart.", "Its bands, in r²SCAN+rVV10, touch or overlap only slightly, and that functional can close a real gap."], "on_the_method": {"known_error": "On compounds with a large volume per atom in our tests, it missed measured formation enthalpies by 0.06 eV per atom and volumes by 1.7% on average. Its competing phases and elements may have used any of our builds. Put on one zero, their energies agreed within 0.13 meV per atom in nine of ten, but about one magnetic run in fifty ended in another state."}}, "run_times": {"relaxation_and_ground_state": ["The learned potential PET-MAD, first guess at the structure, which DFT may not use (4 atoms): 12 s on 4 vCPUs (AMD EPYC).", "r²SCAN+rVV10 single point, 4 runs (4 atoms): from 6 s (256 k-points, light settings) to 8 s (256 k-points, spin-polarised, light settings) on 4 vCPUs (AMD EPYC), summing to 30 s.", "r²SCAN+rVV10 relaxation (4 atoms, 360 k-points, 4 steps): 11 s on 4 vCPUs (AMD EPYC).", "r²SCAN+rVV10 relaxation (4 atoms, 1,792 k-points, 3 steps): 8 s on 16 vCPUs (AMD EPYC).", "r²SCAN+rVV10 single point with band energies, 2 runs (4 atoms, 392 k-points): 7 s (bands at 6 k-points) and 12 s (bands at 193 k-points) on 4 vCPUs (AMD EPYC).", "r²SCAN+rVV10 single point with band energies (4 atoms, 392 k-points, bands at 591 k-points): 6 s on 16 vCPUs (AMD EPYC).", "Together these used 8.5 vCPU-minutes."]}}